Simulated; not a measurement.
{"what": "The least recoil energy that knocks Cl off a surface, as in sputtering and in the ion step of plasma atomic layer etching", "surface": "Si₀.₅Ge₀.₅(100)-(2×1), with one H on each dimer atom, then modified (added HCl: 6 in the cell, or 4.9 per nm²)", "kick": "It's given to the Cl atom, along the outward normal.", "series": "Other records change the material, its ending, the modifier, its coverage, the kicked atoms or the angle.", "method": "Born–Oppenheimer molecular dynamics in plane-wave PAW DFT, with r²SCAN in VASP, a cutoff of 400 eV and no dipole correction. It has a shifted 2×2 mesh, Gaussian smearing of 0.08 eV, whose free energy it follows, and the PAW files Cl, Ge, H and Si.", "search": "The kicked atoms are given one common velocity, and the rest start still, at 0 K. Velocity Verlet moves them on VASP's forces, with no thermostat and a time step that keeps each move under about 0.1 Å. As bonds stretch, the electrons are solved again from spin-polarised starts, and a lower state is taken. A trial near the threshold then goes back to about where that state became the lower. The energy that it still gains is added to the outward motion of the kicked atoms and their ligands. A trial ends once the leading atom has turned back, or has come clear, with whatever it carries, by 2.5 Å more than the covalent radii's sum and at least 4 Å, or by 0.8 Å less once it's over the whole slab and pulled by under 0.2 eV/Å. One that does neither in 1.6 ps or 700 steps, or that nears the slab's next image, counts as not leaving. One that is clear counts as leaving if it has energy to spare. That is its kinetic energy along the normal, less the binding that remains and the numerical drift of the total energy, of which a hot molecule, or one with atoms that weren't kicked, is charged only its rise's share. The binding comes from the slab and the fragment calculated apart, each neutral and as it stands. Kicks are tried until one that takes it off and one that doesn't lie within 6%. That assumes that a stronger kick never does less, which can fail where the atom runs into others or can take them with it. Where that seemed likely, a weaker kick was tried too.", "limits": "This is one site and one direction, and counts only the first flight. What leaves is taken to be neutral, and the electrons stay in their lowest state that was found. Their total spin is free to change, which a real flight may be too quick for, and would then cost more. There are no vibrations, which would spread the threshold, and no spin–orbit coupling, which would lower it for a heavy open-shell atom. It isn't the ion energy at which sputtering begins, since an ion passes on only part of its energy, and that has to be turned outwards.", "check_against_measurements": "Three thresholds in r²SCAN were checked against electron-beam damage. A threshold's largest part is the energy to free an atom, which was checked by 24 elements' cohesive energies, without zero-point or spin–orbit terms. In r²SCAN those are a mean of 0.36 eV (6%) off, and the differences between elements 0.51 eV (25%), of which 94% have the right sign. The three thresholds meet the marks that were set beforehand, and those differences miss theirs, of 20%. Neither check has a surface of this sort, so it's unchecked.", "slab": "Cl₆Ge₂₈H₃₀Si₂₈, over 122 Å². The slab was cut from the bulk crystal, with 7 atomic layers and an H-capped back. The lowest 2 layers and their H are held. Of the surface before its modification: The alloy is one random arrangement, with each layer half Ge and every dimer Si–Ge, whereas Ge gathers at a real face. The modified layer is the lowest, in r²SCAN+rVV10 in our DFT code, of those that learned potentials proposed after 13,200 trial structures. A plasma leaves a layer that is less ordered, and often thicker. Its lattice is r²SCAN+rVV10's, from our DFT code. Its free atoms were relaxed in r²SCAN in VASP, to a largest force of 0.04 eV/Å.", "threshold_in_r²SCAN": {"eV": 4.11, "between_eV": [4.07, 4.294], "found": "where the spare energy vanishes, by interpolation", "the_Cl_leaves_just_above_it_as": "Cl₃Si"}, "the_kicked_atoms": {"about": "In r²SCAN, before the kick. Bonds are judged by distance, up to 1.25 times the covalent radii's sum, but none is counted between a compound's cations, and only one for an H on a non-metal. Bader's charges scatter by about 0.1 e between like atoms, and divide a bond between the host's own atoms unreliably.", "kicked_mass_Da": 35.5, "depth_of_the_Cl_under_the_highest_atom_Å": 0.0, "bonds_to_the_rest_Å": {"Cl–Si": [2.04]}, "Bader_charges_e": {"the_kicked_Cl": -0.73, "mean_of_the_atoms_that_hold_it": {"Si": 2.17}}, "the_slab's_gap_on_these_k_points_eV": 1.89}, "frozen_removal_energy": {"about": "The energy to take the kicked atoms far away with every atom frozen, theirs and the slab's, as single points on the r²SCAN structure. The slab and the free atoms are each neutral, and each the lowest that a few starting spins led to. The other methods start from r²SCAN's electronic states, and only rVV10 has long-range dispersion. Nothing relaxes, so it's more than a desorption energy.", "eV": {"r²SCAN": 4.44, "r²SCAN+rVV10": 4.53, "PBEsol": 4.7, "RPBE": 4.16, "HSE06": 4.44}, "the_methods": "agree that it costs energy", "spread_eV": 0.54, "spread_%_of_r²SCAN's": 12.1, "moments_in_r²SCAN_μB": {"free Cl": 1, "the slab that is left": 1.0}}, "trials_in_r²SCAN": [{"kick_eV": 3.46, "outcome": "the Cl turned back", "after_fs": 139, "steps_calculated": 64, "highest_rise_Å": 2.06, "drift_of_the_total_energy_%_of_the_kick": 1.2}, {"kick_eV": 4.07, "outcome": "Cl₃Si comes clear, but would fall back", "after_fs": 202, "steps_calculated": 97, "highest_rise_Å": 2.68, "kinetic_energy_along_the_normal_eV": 0.1, "binding_that_remains_eV": 0.13, "spare_eV": -0.03, "gained_by_changes_of_spin_state_eV": 0.02, "drift_of_the_total_energy_%_of_the_kick": 0.2}, {"kick_eV": 4.294, "outcome": "Cl₃Si leaves", "after_fs": 173, "steps_calculated": 84, "highest_rise_Å": 2.74, "kinetic_energy_along_the_normal_eV": 0.26, "binding_that_remains_eV": 0.12, "spare_eV": 0.13, "gained_by_changes_of_spin_state_eV": 0.01, "drift_of_the_total_energy_%_of_the_kick": 0.1}, {"kick_eV": 6.156, "outcome": "Cl₃Si leaves", "after_fs": 141, "steps_calculated": 76, "highest_rise_Å": 3.07, "kinetic_energy_along_the_normal_eV": 0.79, "binding_that_remains_eV": 0.07, "spare_eV": 0.69, "gained_by_changes_of_spin_state_eV": 0.04, "drift_of_the_total_energy_%_of_the_kick": 1.1}, {"kick_eV": 6.515, "outcome": "Cl₃Si leaves", "after_fs": 142, "steps_calculated": 69, "highest_rise_Å": 3.33, "kinetic_energy_along_the_normal_eV": 0.83, "binding_that_remains_eV": 0.09, "spare_eV": 0.72, "gained_by_changes_of_spin_state_eV": 0.01, "drift_of_the_total_energy_%_of_the_kick": 0.7}], "the_slowest_flight_that_left": {"about": "In r²SCAN, after the kick of 4.294 eV. The rise, the kinetic energy and the pull are along the normal, for the centre of mass of the kicked atoms with any ligands that hung on them, less any that have broken away. Their moment is that within the PAW spheres, which hold only part of it.", "columns": ["fs", "rise_Å", "kinetic_energy_eV", "the_cell's_potential_energy_eV", "pull_back_eV_per_Å", "moment_μB"], "rows": [[10.64, 0.5, 3.69, 0.54, 2.02, 0.0], [23.37, 1.02, 2.48, 1.37, 2.51, 0.0], [38.77, 1.51, 1.23, 2.01, 2.66, 0.0], [80.57, 2.01, 0.05, 2.7, -1.61, 0.07], [131.17, 2.5, 0.02, 3.13, 1.22, 0.08]], "hardest_pull_eV_per_Å": 2.71, "at_a_rise_of_Å": 1.71, "as_Cl₃Si_comes_clear": {"angle_from_the_normal_deg": 27, "kinetic_energy_of_its_sideways_motion_eV": 0.07, "kinetic_energy_of_its_rotation_and_vibration_eV": 0.57, "kinetic_energy_of_the_slab_eV": 0.17, "largest_move_of_an_atom_of_the_slab_Å": 0.77}}, "least_energy_of_a_particle_that_could_give_the_kick": {"about": "By the kinematics of one elastic head-on collision, from the r²SCAN threshold. They hold only for one direct hit from behind the atom, as by an electron that has crossed a thin foil, and aren't thresholds for a plasma's ions.", "an_ion_eV": {"He": 11.3, "Ne": 4.45, "Ar": 4.13, "Kr": 4.92, "Xe": 6.14}, "an_electron_keV": 62.6}, "tests_of_the_method": {"The frozen removal energy in r²SCAN on a Γ-centred 3×3 mesh": {"eV": 4.44, "difference_eV": 0.0, "difference_%": 0.0}}, "structure": {"about": "In Å, with atoms counted from 0.", "cell": [[11.067, 0.0, 0.0], [0.0, 11.067, 0.0], [0.0, 0.0, 26.6]], "symbols": ["Si", "Si", "Ge", "Si", "Ge", "Si", "Ge", "Ge", "Ge", "Si", "Ge", "Si", "Si", "Si", "Ge", "Ge", "H", "H", "H", "H", "H", "H", "H", "H", "H", "H", "H", "H", "H", "H", "H", "H", "Si", "Ge", "Ge", "Si", "Ge", "Si", "Si", "Ge", "Si", "Ge", "Si", "Ge", "Si", "Ge", "Ge", "Si", "Ge", "Si", "Si", "Ge", "Si", "Ge", "Ge", "Si", "Ge", "Si", "Si", "Ge", "Ge", "Ge", "Si", "Si", "Si", "Ge", "Si", "Ge", "Si", "Ge", "Si", "Ge", "H", "H", "H", "H", "Cl", "H", "H", "H", "Cl", "H", "H", "H", "H", "Cl", "Cl", "H", "Cl", "H", "Cl", "H"], "positions": [[8.3, 5.533, 2.959], [0.0, 8.3, 2.959], [8.3, 0.0, 2.959], [0.0, 2.767, 2.959], [2.767, 5.533, 2.959], [5.533, 8.3, 2.959], [2.767, 0.0, 2.959], [5.533, 2.767, 2.959], [9.683, 4.15, 4.343], [1.383, 6.917, 4.343], [9.683, 9.683, 4.343], [1.383, 1.383, 4.343], [4.15, 4.15, 4.343], [6.917, 6.917, 4.343], [4.15, 9.683, 4.343], [6.917, 1.383, 4.343], [7.483, 4.721, 2.046], [9.133, 6.326, 2.044], [0.831, 9.102, 2.049], [10.237, 7.505, 2.044], [7.467, 10.225, 2.018], [9.121, 0.841, 2.006], [10.257, 1.954, 2.036], [0.807, 3.582, 2.037], [3.584, 6.371, 2.0], [1.93, 4.685, 2.029], [6.342, 9.119, 2.042], [4.724, 7.488, 2.036], [1.928, 10.234, 2.017], [3.598, 0.842, 2.015], [6.372, 3.599, 2.017], [4.704, 1.916, 2.021], [0.032, 5.539, 5.674], [2.717, 8.308, 5.779], [11.078, 0.031, 5.759], [2.748, 2.786, 5.67], [5.542, 5.517, 5.718], [8.285, 8.279, 5.682], [5.546, 11.053, 5.692], [8.301, 2.77, 5.821], [1.367, 4.159, 7.018], [4.149, 6.887, 7.173], [1.377, 9.743, 7.172], [4.137, 1.352, 7.029], [6.882, 4.174, 7.166], [9.679, 6.892, 7.046], [6.929, 9.679, 7.079], [9.748, 1.413, 7.179], [2.724, 5.425, 8.551], [5.549, 8.31, 8.479], [2.787, 11.083, 8.508], [5.498, 2.732, 8.519], [8.299, 5.524, 8.446], [11.076, 8.286, 8.488], [8.358, 11.072, 8.522], [0.117, 2.782, 8.451], [3.631, 3.568, 9.91], [6.93, 6.913, 9.755], [4.184, 9.692, 9.802], [6.897, 1.338, 9.946], [9.718, 4.119, 9.786], [1.403, 6.907, 9.939], [9.675, 9.613, 9.861], [1.863, 1.823, 9.766], [4.254, 4.237, 12.175], [8.011, 8.508, 11.148], [5.215, 0.193, 11.17], [8.157, 2.96, 11.22], [8.508, 8.031, 13.42], [2.843, 8.354, 11.237], [0.931, 12.721, 11.922], [-0.276, 5.738, 11.209], [6.032, 6.053, 10.563], [5.154, 5.399, 12.13], [0.042, 5.234, 12.615], [1.968, 9.244, 12.133], [7.375, 9.258, 14.598], [6.926, 9.61, 11.298], [7.202, 4.096, 11.625], [5.555, -0.245, 12.543], [8.06, 6.104, 13.934], [-1.388, 6.794, 11.381], [10.562, 10.392, 10.757], [-0.307, 11.922, 11.946], [0.585, 14.102, 12.315], [10.469, 8.4, 13.866], [2.635, 4.844, 13.272], [3.77, 7.521, 12.141], [5.214, 2.85, 13.348], [-2.27, 13.464, 12.5], [2.148, 11.961, 13.393], [4.137, 1.211, 11.284]], "held_atoms": [0, 1, 2, 3, 4, 5, 6, 7, 8, 9, 10, 11, 12, 13, 14, 15, 16, 17, 18, 19, 20, 21, 22, 23, 24, 25, 26, 27, 28, 29, 30, 31], "kicked_atoms": [76], "direction_of_the_kick": [0, 0, 1], "moves_of_over_0.2_Å_by_the_end_of_the_trial_at_4.294_eV": {"Ge 65": [-0.04, 0.05, 0.26], "Si 68": [0.09, -0.1, 1.9], "Cl 76": [1.67, -1.77, 2.74], "H 77": [0.08, -0.03, 0.76], "Cl 80": [-0.58, 0.29, 0.71], "H 81": [-0.04, 0.08, 0.25], "Cl 85": [-0.32, 0.63, 0.79]}}, "run_times": ["r²SCAN relaxation in VASP (92 atoms): 562 s on 32 vCPUs (AMD EPYC).", "single point in VASP (r²SCAN), 8 runs (88 to 92 atoms): 88 to 610 s each on 32 vCPUs (AMD EPYC, Intel Xeon).", "single points of a free atom or molecule in VASP, in several spin states (r²SCAN), 5 runs (1 to 4 atoms): 31 to 82 s each on 16 vCPUs (AMD EPYC, Intel Xeon).", "a leg of a r²SCAN trajectory in VASP, 12 runs (92 atoms): 1,636 to 4,938 s each on 32 vCPUs (AMD EPYC, Intel Xeon).", "single points in VASP (r²SCAN, r²SCAN+rVV10, PBEsol, RPBE), 2 runs (91 to 92 atoms): 124 to 401 s each on 32 vCPUs (AMD EPYC).", "single points of a free atom or molecule in VASP, in several spin states (r²SCAN, r²SCAN+rVV10, PBEsol, RPBE) (1 atoms): 41 s on 16 vCPUs (AMD EPYC).", "r²SCAN single point in VASP, with Bader's charges by critic2 (92 atoms): 125 s on 32 vCPUs (AMD EPYC).", "single points in VASP (r²SCAN, HSE06), 2 runs (91 to 92 atoms): 1,290 to 1,832 s each on 32 vCPUs (AMD EPYC).", "single points of a free atom or molecule in VASP, in several spin states (r²SCAN, HSE06) (1 atoms): 42 s on 16 vCPUs (Intel Xeon)."]}